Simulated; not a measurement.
{"material": "amorphous Ge₂₃Sb₁₁Se₅₃S₁₃", "family": "infrared chalcogenide glasses", "design": {"base": "Se", "second": "Sb", "second_percent": 11, "third": "Ge", "third_percent": 23, "fourth": "S", "fourth_percent": 13}, "nominal_atomic_percent": {"Ge": 23.0, "S": 13.0, "Sb": 11.0, "Se": 53.0}, "method": "A learned potential (a NEP) cooled 6 melts of about 100 atoms (starting temperature 1200 K) at 0.7 K/ps, under 0.3 GPa, and another, PET-MAD, annealed them. r²SCAN+rVV10 then relaxed each glass's atoms and volume at 0 K. The melts were cooled under a load, which was chosen to bring six trial glasses near their measured densities. So fast a quench leaves more disorder than a real glass has, and the composition may really crystallise or unmix. VASP then calculated the cells in r²SCAN+rVV10 at one k-point, without spin. A cell counts as relaxed if no force is over 0.15 eV/Å. A learned potential proposes how the ions follow a strain or a field, and directions in which it slides are pinned. That can leave one cell's modulus a fifth too high. The moduli are Voigt's averages, an upper bound. Neighbours are counted within 0.4 Å of the sum of their covalent radii but not across four-membered rings, and their means are over the atoms. The mean bond length averages each kind of bond's median. The formation energy is from the elements' crystals and molecules, whose runs had their own cutoff and k-meshes, with no correction. The electrons' responses are plain r²SCAN's. The spectrum is of independent electrons on a finer mesh, with the empty bands raised by HSE06's shift. Tauc's line is fitted where α is 100,000 to 400,000 per cm. The index is at 1550 nm, from that spectrum alone. The index leaves out the defects' absorption, below the Tauc gap or under 0.25 eV in r²SCAN. A nearly gapless cell's index can be a fifth from the others'.", "check_against_measurements": {"summary": "Against measurements on chalcogenide films and glasses, this method's mean error, and its root-mean-square error in a change, were: density 3% low and 4% (32 cases, and 1 with no value); Young's modulus 14% low and 20% (32 cases); index 7% high and 11% (18 cases); dielectric constant κ 4% high and 24% (8 cases, and 2 with no value); Tauc gap 22% low and 29% (27 cases). Over amorphous materials of all sorts, they were 1% high and 2% for 50 bond lengths, and 1% high and 13% for 53 coordination numbers. Between like materials the Tauc gap did no better than predicting no change. There were too few cases to judge dielectric constant κ. No formation energy or thermal conductivity was compared.", "properties": {"density": {"bar": "met", "least_change_taken_as_resolved": "10%"}, "Young's modulus": {"bar": "missed, with an error in a change of 20%, against a bar of 13% and 44% for predicting no change", "least_change_taken_as_resolved": "22%"}, "refractive index": {"bar": "missed, with an error in a change of 11%, against a bar of 3.5% and 22% for predicting no change", "least_change_taken_as_resolved": "13%"}, "mean bond length": {"bar": "missed, with an error in a change of 2.7% among films, against a bar of 2% and 22% for predicting no change", "least_change_taken_as_resolved": "4%"}, "mean coordination number": {"bar": "missed, with an error in a change of 13% (15% among films), against a bar of 10% and 69% for predicting no change", "least_change_taken_as_resolved": "17%"}}, "failed": {"Tauc gap, between like materials": "an error in a change of 29%, against a bar of 9% and 24% for predicting no change"}}, "remarks": ["Tauc's line is fitted to the cells' mean r²SCAN spectrum of independent electrons, raised by that much, where α is 100,000 to 400,000 cm⁻¹."], "density_g_per_cm3": {"mean": 4.223, "standard_error": 0.023, "cells": 6}, "youngs_modulus_gpa": {"mean": 15.921, "standard_error": 0.844, "cells": 6}, "refractive_index": {"mean": 2.511, "standard_error": 0.024, "cells": 4}, "static_dielectric_constant": {"mean": 9.398, "standard_error": 0.544, "cells": 4}, "tauc_gap_ev": {"mean": 1.875, "standard_error": 0.08, "cells": 4}, "mean_coordination": {"mean": 2.59, "standard_error": 0.01, "cells": 6}, "mean_bond_length_angstrom": {"mean": 2.415, "standard_error": 0.004, "cells": 6}, "formation_energy_ev_per_atom": {"mean": -0.213, "standard_error": 0.004, "cells": 6}, "reuss_lower_bound_on_youngs_modulus_gpa": 13.285, "neighbours": {"Ge": {"S": {"number": 0.804, "median_distance_angstrom": 2.24}, "Se": {"number": 3.174, "median_distance_angstrom": 2.376}}, "S": {"Ge": {"number": 1.423, "median_distance_angstrom": 2.24}, "S": {"number": 0.026, "median_distance_angstrom": 2.034}, "Sb": {"number": 0.538, "median_distance_angstrom": 2.491}}, "Sb": {"S": {"number": 0.636, "median_distance_angstrom": 2.491}, "Se": {"number": 2.47, "median_distance_angstrom": 2.629}}, "Se": {"Ge": {"number": 1.377, "median_distance_angstrom": 2.376}, "Sb": {"number": 0.513, "median_distance_angstrom": 2.629}, "Se": {"number": 0.132, "median_distance_angstrom": 2.351}}}, "spectrum": {"note": "Near and below the gap it includes the defect states that so fast a quench leaves.", "photon_energy_ev": [0.9, 1.4, 1.9, 2.4, 2.9, 3.4, 3.9, 4.4, 4.9], "epsilon_2": [0.0, 0.0, 0.15, 1.492, 3.359, 5.389, 6.821, 7.056, 7.422]}, "notes_on_the_results": {"remarks": ["HSE06's highest filled and lowest empty levels at Γ, which may be a defect's, lie 2.03, 1.67, 2.13, 1.83 eV apart in the cells. It puts the six levels on each side of the gap 0.57 eV further apart, on average, than r²SCAN does.", "The cells' own indices are 2.542, 2.561, 2.457, 2.484, and those cells' mean density is 4.197 g/cm³."]}, "run_times": ["melt and quench on a learned NEP in LAMMPS, and an anneal on PET-MAD-S 1.6, 6 runs (98 to 102 atoms): 1,105 to 1,168 s each on 4 vCPUs (AMD EPYC).", "r²SCAN+rVV10 relaxation in VASP, 6 runs (98 to 102 atoms): 427 to 1,796 s each on 16 vCPUs (AMD EPYC, Intel Xeon).", "r²SCAN response to a field in VASP, 4 runs (98 to 102 atoms): 1,009 to 3,804 s each on 16 vCPUs (AMD EPYC, Intel Xeon).", "r²SCAN+rVV10 force constants in VASP, 4 runs (98 to 102 atoms): 586 to 1,095 s each on 16 vCPUs (AMD EPYC).", "r²SCAN+rVV10 elastic constants in VASP, 6 runs (98 to 102 atoms): 1,017 to 1,761 s each on 16 vCPUs (AMD EPYC, Intel Xeon).", "HSE06 levels in VASP, 4 runs (98 to 102 atoms): 176 to 286 s each on 16 vCPUs (AMD EPYC, Intel Xeon).", "r²SCAN optical spectrum in VASP, 4 runs (98 to 102 atoms): 493 to 1,048 s each on 16 vCPUs (AMD EPYC, Intel Xeon)."]}